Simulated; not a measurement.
{"formula": "Nb2RuPdSn2", "space_group": "I-42d", "property": "band gap", "method": {"name": "HSE06, without phonons or spin–orbit coupling, but for the values that name the coupling", "program": "dft"}, "notes": ["HSE06's band edges were sought on its k-mesh, at points where the ground state's bands lie at or near their edges, and where its own levels pointed to a narrower gap. So a place that symmetry doesn't fix is usually taken from those bands, and is only rough.", "The change that spin–orbit coupling makes to the gap is from HSE06 made self-consistent with it.", "Coordinates of k are in the reciprocal axes of the conventional cell."], "values": {"band_gap_eV": 0.99, "gap_type": "indirect", "valence_top_at": "zone-boundary point k = (0.5, 0.5, 0)", "conduction_bottom_at": "near k = (0, 0, 0.67)", "least_direct_gap_eV": 1.23, "least_direct_gap_at": "Γ", "band_gap_with_spin_orbit_eV": 0.97, "least_direct_gap_with_spin_orbit_eV": 1.21}, "structure": {"cell": {"a": 6.203, "c": 12.373}, "sites": [["Nb", "8d", 0.2377, 0.25, 0.125], ["Ru", "4a", 0, 0, 0], ["Pd", "4b", 0, 0, 0.5], ["Sn", "8d", 0.7477, 0.25, 0.125]], "relaxed_in": "r²SCAN", "starting_structure": "a calculated one from the Open Quantum Materials Database"}, "ground_state": {"method": "r²SCAN", "program": "dft", "energy_above_hull_meV_per_atom": 2, "band_gap_eV": 0.78, "band_gap_with_spin_orbit_eV": 0.74, "magnetic_order": "none"}, "notes_on_the_results": {"on_the_method": {"known_error": "In our tests on 13 compounds of Ru, Rh or Os without moments, to which it gave under 2.3 eV, HSE06's gap was always wider than the measured one, by 0.35 eV on average."}}, "run_times": {"this_property": ["HSE06 single point with band energies, 2 runs (12 atoms): 20 s (16 k-points, bands at 1 k-point) and 72 s (75 k-points, bands at 5 k-points) on 16 vCPUs (AMD EPYC).", "HSE06+SOC single point with band energies (12 atoms, 16 k-points, bands at 1 k-point): 2.8 min on 16 vCPUs (AMD EPYC).", "Together these used 69 vCPU-minutes."]}}